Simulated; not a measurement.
{"formula": "YBiS3", "space_group": "P2_1/m", "property": "electric field gradients and quadrupole couplings", "method": {"name": "r²SCAN+rVV10", "program": "dft", "known_error": "In our tests on 74 crystals, 83 quadrupole couplings of various elements lay typically 10% from the measured ones, and within 25% four times in five, though small ones can be far off."}, "notes": ["The gradients are for atoms at rest. Vzz is the tensor's principal value of largest size. A coupling is the size of eQVzz/h, for the isotope's tabulated quadrupole moment Q (Stone, IAEA, INDC(NDS)-0833, 2021, and for Bi arXiv:2503.19488). A site's number counts its element's sites in the structure's order. The gradients are calculated with harder PAW data than usual, which can change the gradients at elements other than Bi by about a tenth.", "Spin–orbit coupling is left out, which can move the gradients at and beside Bi. In our tests it moved some heavy elements' by next to nothing, and Bi's in Bi₂Se₃ by over half.", "The remaining notes are on the crystal's structure and ground state.", "Without spin–orbit coupling, the gap in r²SCAN+rVV10 of a compound of Pb, Bi or Po can be far wider than the real one, as it is in PbTe and Bi₂Te₃.", "With spin–orbit coupling a gap in r²SCAN+rVV10 is usually too narrow, so it needn't be nearer the real one than the gap without."], "values": {"sites": {"Y": {"Vzz_1e21_V_per_m2": 3.14, "asymmetry": 0.09}, "Bi": {"Vzz_1e21_V_per_m2": -10.8, "asymmetry": 0.42, "Vzz_axis": "at 24° to its shortest bond (to S)", "isotope": "209Bi", "quadrupole_coupling_size_MHz": 110, "highest_NQR_line_MHz": 18.1}, "S1": {"Vzz_1e21_V_per_m2": 10.1, "asymmetry": 0.01, "isotope": "33S", "quadrupole_coupling_size_MHz": 17.0, "highest_NQR_line_MHz": 8.5}, "S2": {"Vzz_1e21_V_per_m2": -9.74, "asymmetry": 0.49, "isotope": "33S", "quadrupole_coupling_size_MHz": 16.3, "highest_NQR_line_MHz": 8.49}, "S3": {"Vzz_1e21_V_per_m2": 1.33, "asymmetry": 0.05, "isotope": "33S", "quadrupole_coupling_size_MHz": 2.24, "highest_NQR_line_MHz": 1.12}}}, "structure": {"cell": {"a": 7.118, "b": 3.995, "c": 9.071, "beta": 90.48}, "sites": [["Y", "2e", 0.0751, 0.25, 0.1959], ["Bi", "2e", 0.4149, 0.25, 0.8017], ["S", "2e", 0.096, 0.25, 0.6577], ["S", "2e", 0.4174, 0.25, 0.3399], ["S", "2e", 0.7824, 0.25, 0.9899]], "relaxed_in": "r²SCAN+rVV10", "starting_structure": "a calculated one from the Alexandria database"}, "ground_state": {"method": "r²SCAN+rVV10", "program": "dft", "energy_above_hull_meV_per_atom": 53, "magnetic_order": "none"}, "notes_on_the_results": {"notes": ["By Löwdin's projections, Bi's p orbital along the axis of Vzz holds 0.75 electrons, and the two across it 0.72 each on average. These counts move charge from anions to cations, so they compare only between sites with like neighbours, and to about 0.03 electron. In our tests an imbalance of under 0.2 electron followed the gradient poorly."]}, "run_times": {"this_property": ["r²SCAN+rVV10 single point with electric field gradients (10 atoms, 144 k-points, 800 eV cutoff): 40 s on 4 vCPUs (AMD EPYC).", "r²SCAN+rVV10 single point (10 atoms, 144 k-points): 21 s on 4 vCPUs (AMD EPYC).", "Together these used 4.1 vCPU-minutes."]}}